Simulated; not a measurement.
{"material": "amorphous Hf₇₄Al₂₆ oxynitride with 34% N", "nominal_atomic_percent": {"Al": 10.01, "Hf": 28.48, "N": 20.91, "O": 40.6}, "how_its_cells_were_made": "The learned potential PET-MAD-S 1.6 cooled 6 melts of about 100 atoms (starting temperature 4200 to 4500 K) at 93 to 98 K/ps, with its pressure corrected to DFT's, to 45% of their starting temperature, and then to 300 K in a few ps. VASP, in r²SCAN+rVV10 without spin, then relaxed each glass's atoms and volume at 0 K. Springs kept the hot anions from pairing. So fast a quench leaves more disorder than a real glass has, and the composition may really crystallise or unmix.", "cell": "Number 3 of 6. One cell's values scatter about the glass's.", "atoms_in_the_cell": {"Al": 10, "Hf": 27, "N": 20, "O": 39}, "structure": {"method": "A learned potential's quench, last relaxed in r²SCAN+rVV10 by our DFT code.", "cubic_cell_side_angstrom": 10.512, "positions_angstrom": {"Al": [[3.67, 9.59, 9.12], [2.74, 3.86, 9.35], [0.22, 3.59, 2.06], [8.97, 0.43, 0.41], [10.01, 10.49, 8.16], [1.62, 8.96, 6.61], [3.76, 7.34, 5.48], [8.55, 7.56, 8.4], [4.32, 1.49, 8.35], [9.1, 2.62, 6.49]], "Hf": [[1.47, 5.93, 3.64], [6.08, 8.59, 10.38], [10.5, 5.82, 7.04], [8.8, 8.44, 5.6], [2.81, 2.51, 3.43], [5.13, 10.12, 6.37], [6.12, 5.41, 10.07], [6.2, 8.8, 3.67], [6.22, 3.48, 6.83], [8.79, 4.51, 4.2], [10.23, 5.95, 0.29], [1.78, 1.15, 0.34], [3.6, 7.2, 1.5], [4.79, 2.02, 0.77], [7.07, 0.78, 8.67], [2.8, 6.85, 9.05], [7.69, 3.36, 1.4], [1.76, 1.58, 6.21], [6.45, 1.59, 4.19], [9.95, 2.66, 9.25], [10.03, 1.05, 3.69], [6.37, 6.73, 6.94], [0.13, 8.8, 2.36], [5.25, 5.08, 3.69], [3.32, 4.71, 6.64], [2.98, 9.83, 3.29], [7.72, 6.77, 1.92]], "N": [[8.46, 6.65, 6.67], [8.35, 2.12, 10.46], [3.56, 0.71, 9.93], [5.26, 4.91, 5.8], [4.01, 8.16, 10.19], [5.43, 9.91, 8.49], [8.14, 5.28, 0.43], [7.2, 5.11, 3.13], [6.68, 8.66, 5.92], [7.73, 3.31, 5.48], [5.74, 6.72, 1.13], [1.92, 7.83, 3.0], [0.01, 0.52, 9.85], [5.19, 10.5, 4.28], [6.83, 7.31, 8.98], [8.88, 1.41, 7.79], [9.18, 2.99, 2.9], [1.98, 0.87, 4.38], [1.84, 5.22, 8.05], [5.98, 1.42, 6.68]], "O": [[1.62, 4.03, 3.04], [9.74, 3.93, 7.58], [8.2, 7.71, 3.81], [9.52, 7.68, 1.12], [1.5, 2.52, 8.99], [6.67, 4.84, 8.16], [10.29, 9.49, 4.23], [0.43, 7.72, 6.31], [8.14, 0.58, 4.37], [5.73, 2.08, 9.37], [3.05, 3.08, 0.47], [1.78, 6.59, 0.3], [3.08, 8.95, 5.48], [8.97, 9.14, 7.75], [6.44, 1.75, 2.13], [0.73, 10.44, 6.91], [5.75, 3.83, 0.81], [9.98, 6.71, 8.94], [3.52, 5.58, 2.75], [0.95, 1.93, 2.11], [4.2, 6.92, 7.18], [10.24, 5.52, 2.43], [3.35, 0.65, 7.08], [4.45, 8.78, 2.43], [4.02, 5.29, 9.61], [3.89, 3.21, 7.96], [1.64, 9.95, 1.61], [3.57, 1.08, 2.15], [2.37, 8.71, 8.2], [2.62, 3.27, 5.46], [9.5, 10.5, 1.99], [10.4, 2.18, 5.44], [7.01, 8.78, 1.8], [0.17, 3.94, 0.3], [2.57, 6.08, 5.32], [7.68, 10.0, 10.11], [5.12, 7.13, 4.38], [4.78, 3.08, 3.71], [10.5, 5.31, 5.06]]}}, "density": {"method": "The volume that VASP's r²SCAN+rVV10 gave after the learned potential's quench.", "known_error": "It was 4% from the measured density (root mean square) in 45 oxide glasses and dense films.", "g_per_cm3": 8.57}, "thermal_conductivity": {"method": "Calculated by the harmonic theory of Allen and Feldman, in r²SCAN+rVV10 without spin, by our plane-wave PAW DFT code. That relaxed the cell's atoms again at its volume, to 0.003 eV/Å, and found its force constants by perturbation theory, at 500 eV and Γ. They were interpolated to 4×4×4 wavevectors, with the long-ranged forces of the Born charges. A mode's diffusivity sums its couplings to the others by the heat flux, and we gave that sum's delta function a Gaussian's standard deviation of 1.3 meV, which is four spacings of the lower half of the modes. The modes have Bose–Einstein statistics, and the structure is frozen at every temperature. Anharmonicity, the long free paths of sound waves, any electrons' heat and a film's interfaces are left out.", "known_error": "It usually reads low, and it failed its check on films. For about 55 bulk oxide glasses at room temperature, it gave a median 0.8 of the measured value, and 0.65 to 1.1 for eight in ten. About a quarter of those were measured as diffusivities, which we multiplied by our own heat capacities. For 19 oxide and nitride films the median was 0.8 too, but that range was 0.5 to 1.6, and it predicted the changes between one laboratory's films no better than assuming none. In–Zn and In–Ga–Zn oxides read 0.45 to 0.75, and no oxide of Hf or Zr could be checked. Other temperatures are nearly unchecked, and the cold values can be much lower still, as Si₃N₄'s was at 100 K.", "at_300_k_w_per_m_k": 0.793, "along_x_y_and_z_at_300_k_w_per_m_k": [0.785, 0.812, 0.783], "by_temperature_w_per_m_k": {"100 K": 0.373, "150 K": 0.521, "200 K": 0.639, "250 K": 0.728, "300 K": 0.793, "400 K": 0.878, "500 K": 0.926, "600 K": 0.955}}, "dielectric_response": {"method": "Perturbation theory in r²SCAN+rVV10 by our DFT code, on a shifted 2×2×2 mesh, with the ions' part from the harmonic modes at Γ. One soft mode can dominate that part in a cell.", "known_error": "These weren't themselves checked against measurements. In 356 oxide cells both constants were a median 2% above those of a method in VASP, whose static constant erred by about 25% against measured oxides. That one was 1.6 to 1.8 times too high for five of nine films with much La or Zr, and only 0.4 to 0.6 of the four highest measured constants, those of Nb₂O₅, SrTa₂O₆, LaLuO₃ and a bismuth borate.", "electronic_dielectric_constant": 5.09, "static_dielectric_constant": 26.2, "mean_born_charges_e": {"Al": 2.89, "Hf": 4.91, "N": -3.11, "O": -2.55}}, "run_times": ["r²SCAN+rVV10 relaxation, perturbation theory with a field and Allen–Feldman sums in our DFT code (96 atoms): 631 s on 16 vCPUs (AMD EPYC)."]}